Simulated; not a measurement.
{"title": "Co-reactant's ligand exchange, on α-cristobalite SiO₂(101) with 4.9 single silanols per nm²: first BBr₃ binds at O–H and loses Br as HBr; and in this step H₂O replaces the grafted group's Br with OH, releasing HBr", "sort": "co-reactant's ligand exchange", "process": "Steps of this sort occur in a co-reactant's half-cycle of atomic layer deposition. These molecules and this surface are one of many combinations that were calculated for comparison, and need not be a working process.", "equation": "O–BBr₂* + H₂O → O–BBr(OH)* + HBr", "notation": "A star marks what is bound to the surface. The atoms before a grafted atom count the surface's hydrogens that its ligands have taken, and it may be bonded to more.", "surface": "α-cristobalite SiO₂(101) with 4.9 single silanols per nm², carrying the product of O–H* + BBr₃ → O–BBr₂* + HBr. Its B atom is bonded to one O of the face's own", "molecules": ["BBr₃, boron tribromide", "H₂O, water", "HBr, hydrogen bromide"], "series": [{"series": "on α-cristobalite SiO₂(101) with 4.9 single silanols per nm²: first MBr₃ binds at O–H and loses Br as HBr; and in this step H₂O replaces the grafted group's Br with OH, releasing HBr", "what_changes": "the central atom M", "here": "B"}, {"series": "on α-cristobalite SiO₂(101) with 4.9 single silanols per nm²: first BL₃ binds at O–H and loses L as HL; and in this step H₂O replaces the grafted group's L with OH, releasing HL", "what_changes": "the ligand L", "here": "Br"}, {"series": "on α-cristobalite SiO₂(101) with 4.9 single silanols per nm²: first BBr₃ binds at O–H and loses Br as HBr; and in this step HY replaces the grafted group's Br with Y, releasing HBr", "what_changes": "the molecule HY", "here": "H₂O"}, {"series": "on α-cristobalite SiO₂(101) with 4.9 single silanols per nm²: first BBr₃ binds at O–H and loses Br as HBr; and in this step H₂O replaces the grafted group's Br with OH, releasing HBr, with or without a helper, whose own adsorption counts in energies from the gas", "what_changes": "the helping molecule", "here": "none"}], "method": {"slab": "The slab was cut from the bulk crystal, with two sheets of tetrahedra. Its lowest layers are held at the bulk's places, and their cut bonds are capped with H. Its top was annealed with the learned potential PET-MAD-S 1.6, and r²SCAN+rVV10 then chose among several forms. The cell has r²SCAN+rVV10's own lattice constants. For this record DFT relaxed all but the 40 held atoms of the slab's 114 (BSi₃₂H₁₅O₆₄Br₂), in a periodic cell of 12.86 by 12.86 Å at 99° (1.63 nm²) that is 22.5 Å high. Any DFT that went into making the slab beforehand, as for its lattice constants, was done in our DFT code, another plane-wave PAW code.", "dft": "Plane-wave PAW DFT in VASP 6.6.1, with a cutoff of 500 eV, the Γ point alone, Gaussian smearing of 0.01 eV and a dipole correction. Each gas is one molecule in a box, at the same cutoff. The PAW datasets are VASP's B_GW, Br_GW, H_GW, O_GW_new and Si, whose projectors are applied in real space on slabs. Structures were converged on r²SCAN+rVV10's own forces, to 0.03 eV/Å unless a doubt says otherwise, by our optimiser, in which a learned potential only chooses the next point. Each energy is then a single point from a fresh start, with its total moment held at a whole number. Where a closed shell on a slab had orbitals that polarise easily, or a narrow gap, a start with opposed moments was tried too, and a triplet if that won, if the gap was narrow or, in r²SCAN+rVV10, if one atom had filled and empty levels close together. A molecule with a small gap was tried at other total moments. Other methods began from r²SCAN+rVV10's moments, and on a slab kept an open shell's total. The lowest state is given, and that search can miss a lower one. The values in HSE06-D3(BJ), rev-vdW-DF2 and RPBE are such single points on r²SCAN+rVV10's structures, and not those methods' own minima or saddles. RPBE has no dispersion term, so can put a state that dispersion binds, as it does a large adsorbed molecule, far too high. Short launches in RPBE start each run, seed its spins, and print the charges of r²SCAN+rVV10's orbitals, which they then hold still. Their energies and forces, of which VASP can warn, aren't used.", "search": "Paths were searched with the potential PET-MAD (PET-MAD-S 1.6, learned from r²SCAN without spin), with D3(BJ) added. From 6 choices of reacting atoms it relaxed 199 poses with the bonds half made, tried to climb from 32 of them to saddles, and drove the bonds from 20 other starts, and found 41 paths, repeats included. The choices were of these sorts: at the grafted B, with the molecule's hydrogen going straight to the Br; at the grafted B, with the molecule's proton passed on by an OH bonded to one Si. A second learned potential made 156 further searches for saddles and relaxed 200 poses of the adsorbed gas. 6 of the lowest paths were then tried in DFT. The record gives one that runs downhill from the gas if there is one, and otherwise the lowest, preferring those without side reactions. Each saddle has a negative curvature in DFT, and was followed down on both sides. A lower path, or another reaction altogether, may exist. Any barrier between the gas and the path's start wasn't searched for in DFT.", "clusters": "A value “on a cluster” is the slab's in HSE06-D3(BJ), plus the named method's less HSE06-D3(BJ)'s on H7BBr2O3Si, which is cut from each structure around the reacting atoms, with H on its 4 cut bonds. A gas is its own cluster. Those runs are PySCF's, all-electron and scalar-relativistic (X2C), with density fitting and no counterpoise correction. The functionals are in x2c-TZVPPall with added diffuse functions, and the VV10 and rVV10 terms are evaluated on densities that were converged without them. CCSD(T) is on restricted Hartree–Fock orbitals in x2c-TZVPPall, with a frozen core, and without the empty natural orbitals that MP2 and HSE06 hardly fill. MP2 adds those orbitals and the step to x2c-QZVPPall with diffuse functions, without extrapolating. Whatever the cluster leaves out, such as most of a molecule's binding by dispersion, stays the hybrid's. As a test of the cut, the change from r²SCAN+rVV10 to HSE06-D3(BJ) in the barrier differs by 0.00 eV between cluster and slab, or 1% of that value. In six other cases, ωB97M-V's values on a cluster lay a mean 0.07 eV (6%) from its values on the whole slab in our DFT code, mostly binding more, and 0.19 eV (25%) for one adsorption.", "zero_point_terms": "They are harmonic, from the vibrations of 10 atoms at and around the reacting bonds, with all the others held. Each is for r²SCAN+rVV10's own states, and needn't suit a method whose value is between others. DFT's are from central differences of 0.03 Å, which soften the turning of an X–H, so that a free H₂'s or HF's reads up to about 200i cm⁻¹. "}, "known_errors": ["This sort of step missed our check against measurements. Against 4 measured apparent activation energies, of silanes with silica's OH and of water with Al–CH₃, with zero-point terms added, r²SCAN+rVV10 was off by 0.27 eV on average (31% of their mean size), and too low in 2. On the same structures the error was 0.26 eV (30%) in HSE06-D3(BJ), 0.28 eV (33%) in rev-vdW-DF2, 0.48 eV (56%) in RPBE. Of 5 differences over 0.3 eV between those cases, r²SCAN+rVV10 had the right sign in 3, and was off by 0.45 eV (55%) on average. One reference was measured in supercritical CO₂, and one is our slope through two measured rates. No barrier of a metal precursor, or on a nitride, was checked. As a rough test of energies, one molecule's ligand exchanges in r²SCAN+rVV10 released this share of a whole cycle's measured heat, which includes the film's condensation: 72% for Al₂O₃. These checks, and any counts of repeated searches, are from calculations in our DFT code, another code. On our DFT code's structures for 81 cases, VASP's barriers and energies differed from that code's by a mean 0.016 eV in r²SCAN+rVV10 (1.4% of their mean size), by 0.009 eV or less in HSE06-D3(BJ) and RPBE (under 1%), and by 0.031 eV in rev-vdW-DF2 (3%). In the 38 quickest of 64 cases that were repeated whole, r²SCAN+rVV10's values differed by a median 0.013 eV (1%). But three of those searches ended with another path or site, and had values up to fourfold, or 1.5 eV, apart.", "In 97 random steps of this kind, searched with one potential, a second search with twice the tries found a path more than 0.1 eV lower, or one with no barrier, in 16, where barriers averaged 0.9 eV. Three slower ones hadn't ended, and neither search can find a mechanism that wasn't among its routes.", "In our DFT code, a finer k-mesh moved barriers and reaction energies by under 0.01 eV on average (under 1%), and by 0.17 eV at most.", "Energies are electronic ones, extrapolated to no smearing, with no zero-point, thermal or entropy terms and no spin–orbit coupling. They hold for this slab and coverage, and the slab's size wasn't varied for this case."], "reacting_bonds": {"site_and_mechanism": "at the grafted B, with the molecule's proton passed on by an OH bonded to one Si", "bonds_to_form": ["B112–O115", "H116–O104", "H108–Br114"], "bonds_to_break": ["O115–H116", "O104–H108"], "bonds_free_to_break_or_stay": ["B112–Br114"]}, "outcome": "One saddle was found on the path. The path's largest rise is from the adsorbed complex to the products apart.", "values": [{"quantity": "barrier", "definition": "The energy of the saddle less that of the adsorbed complex. The path itself starts 0.21 eV above the latter, and no barrier between those two was calculated.", "eV": {"r²SCAN+rVV10": 0.43, "CCSD(T) on a cluster": 0.63, "HSE06-D3(BJ)": 0.49, "rev-vdW-DF2": 0.4, "RPBE": 0.35, "ωB97M-V on a cluster": 0.61}, "agreement": "The slab's 3 methods with dispersion span 0.09 eV, or 21% of r²SCAN+rVV10's value.", "zero_point_term_to_add_eV": {"r²SCAN+rVV10": -0.11}}, {"quantity": "saddle's energy from the gas", "definition": "The energy of the saddle less that of the reactants apart. It's negative where the saddle lies below the gas's level.", "eV": {"r²SCAN+rVV10": -0.74, "CCSD(T) on a cluster": -0.44, "HSE06-D3(BJ)": -0.65, "rev-vdW-DF2": -0.66, "RPBE": -0.14, "ωB97M-V on a cluster": -0.53}, "agreement": "The slab's 3 methods with dispersion agree on the sign, and span 0.09 eV, or 12% of r²SCAN+rVV10's value. RPBE, without dispersion, has the same sign as r²SCAN+rVV10.", "zero_point_term_to_add_eV": {"r²SCAN+rVV10": 0.05}}, {"quantity": "reverse barrier", "definition": "The energy of the saddle less that of the path's end.", "eV": {"r²SCAN+rVV10": 0.28, "CCSD(T) on a cluster": 0.47, "HSE06-D3(BJ)": 0.31, "rev-vdW-DF2": 0.28, "RPBE": 0.59, "ωB97M-V on a cluster": 0.41}, "agreement": "The slab's 3 methods with dispersion span 0.03 eV, or 11% of r²SCAN+rVV10's value.", "zero_point_term_to_add_eV": {"r²SCAN+rVV10": 0.0}}, {"quantity": "largest rise", "definition": "Each method's own largest rise from one state to a later one, between the reactants and the products, among the states that it calculated. In r²SCAN+rVV10 it's from the adsorbed complex to the products apart.", "eV": {"r²SCAN+rVV10": 0.56, "CCSD(T) on a cluster": 0.63, "HSE06-D3(BJ)": 0.62, "rev-vdW-DF2": 0.5, "RPBE": 0.35, "ωB97M-V on a cluster": 0.61}, "agreement": "The slab's 3 methods with dispersion span 0.12 eV, or 21% of r²SCAN+rVV10's value.", "zero_point_term_to_add_eV": {"r²SCAN+rVV10": -0.17}}, {"quantity": "adsorption energy", "definition": "The energy of the adsorbed complex less that of the reactants apart. It's negative where the gas binds. In that state B112–O115 formed already, though none of the step's bonds has parted. Only places near the reacting sites were searched.", "eV": {"r²SCAN+rVV10": -1.17, "CCSD(T) on a cluster": -1.06, "HSE06-D3(BJ)": -1.14, "rev-vdW-DF2": -1.06, "RPBE": -0.49, "ωB97M-V on a cluster": -1.13}, "agreement": "The slab's 3 methods with dispersion agree on the sign, and span 0.11 eV, or 9% of r²SCAN+rVV10's value. RPBE, without dispersion, has the same sign as r²SCAN+rVV10.", "zero_point_term_to_add_eV": {"r²SCAN+rVV10": 0.16}}, {"quantity": "reaction energy", "definition": "The energy of the products apart less that of the reactants apart. It's negative where the step releases energy. The surface after was relaxed from this path's end, and may not be in its lowest form.", "eV": {"r²SCAN+rVV10": -0.61, "CCSD(T) on a cluster": -0.56, "HSE06-D3(BJ)": -0.52, "rev-vdW-DF2": -0.56, "RPBE": -0.6, "ωB97M-V on a cluster": -0.59}, "agreement": "The slab's 3 methods with dispersion agree on the sign, and span 0.09 eV, or 15% of r²SCAN+rVV10's value. RPBE, without dispersion, has the same sign as r²SCAN+rVV10.", "zero_point_term_to_add_eV": {"r²SCAN+rVV10": -0.01}}, {"quantity": "reaction energy to the lowest product found", "definition": "The same equation's energy, to the lowest product of a separate search over sites and conformers, which a learned potential proposed and DFT relaxed. No path to that product was calculated. This case's series take this value. Its route or site, before it relaxed: at the grafted B, with the molecule's proton passed on by an OH bonded to one Si. In it O104 is bonded to H116 and Si81; B112 is bonded to O98, O115 and Br113; O115 is bonded to H117 and B112; H116 is bonded to O104.", "eV": {"r²SCAN+rVV10": -0.77, "HSE06-D3(BJ)": -0.7, "rev-vdW-DF2": -0.69, "RPBE": -0.67}, "agreement": "The slab's 3 methods with dispersion agree on the sign, and span 0.08 eV, or 10% of r²SCAN+rVV10's value. RPBE, without dispersion, has the same sign as r²SCAN+rVV10."}, {"quantity": "reaction energy before anything leaves", "definition": "The energy of the path's end less that of the reactants apart.", "eV": {"r²SCAN+rVV10": -1.01, "CCSD(T) on a cluster": -0.9, "HSE06-D3(BJ)": -0.95, "rev-vdW-DF2": -0.94, "RPBE": -0.73, "ωB97M-V on a cluster": -0.93}, "agreement": "The slab's 3 methods with dispersion agree on the sign, and span 0.07 eV, or 7% of r²SCAN+rVV10's value. RPBE, without dispersion, has the same sign as r²SCAN+rVV10.", "zero_point_term_to_add_eV": {"r²SCAN+rVV10": 0.05}}, {"quantity": "desorption energy of what leaves", "definition": "The energy of the products apart less that of the path's end. It includes the surface's relaxation afterwards, and no barrier to it was searched for.", "eV": {"r²SCAN+rVV10": 0.4, "CCSD(T) on a cluster": 0.34, "HSE06-D3(BJ)": 0.43, "rev-vdW-DF2": 0.38, "RPBE": 0.13, "ωB97M-V on a cluster": 0.35}, "agreement": "The slab's 3 methods with dispersion agree on the sign, and span 0.05 eV, or 12% of r²SCAN+rVV10's value. RPBE, without dispersion, has the same sign as r²SCAN+rVV10.", "zero_point_term_to_add_eV": {"r²SCAN+rVV10": -0.06}}], "rate_constants": {"about": "log₁₀ of rates in s⁻¹ over one saddle at one site, by harmonic transition-state theory. Each takes its method's energies, and r²SCAN+rVV10's quantum vibrations of the atoms that the zero-point terms cover, with those under 50 cm⁻¹ raised to that. The spread is that of the methods with dispersion. It isn't the whole error, since tunnelling, other paths, anharmonic motion and the other atoms' entropy are left out. None is given where a barrier is too low for the theory, or from a molecule that the method binds by under 3kT. They haven't been checked against measurements, and aren't rates of growth or etching.", "tables": [{"of": "From the gas over the saddle. It's for a free site and an ideal gas at 1 Torr, and holds while adsorbed molecules mostly desorb again. None is given where they would mostly fill the site. The products lie above this saddle, so the whole step can be far slower.", "rates": [{"celsius": 300, "log10_per_second": {"r²SCAN+rVV10": null, "CCSD(T) on a cluster": 4.7, "HSE06-D3(BJ)": null, "rev-vdW-DF2": null, "RPBE": 2.0, "ωB97M-V on a cluster": null}}, {"celsius": 400, "log10_per_second": {"r²SCAN+rVV10": null, "CCSD(T) on a cluster": 4.1, "HSE06-D3(BJ)": null, "rev-vdW-DF2": null, "RPBE": 1.8, "ωB97M-V on a cluster": 4.7}}]}, {"of": "From the adsorbed complex over the saddle. The molecule can desorb instead, so this doesn't rank gases by how readily they react. The products lie above this saddle, so the whole step can be far slower.", "rates": [{"celsius": 100, "log10_per_second": {"r²SCAN+rVV10": 8.2, "CCSD(T) on a cluster": 5.6, "HSE06-D3(BJ)": 7.3, "rev-vdW-DF2": 8.6, "RPBE": 9.2, "ωB97M-V on a cluster": 5.8}, "spread_in_decades": 3.0}, {"celsius": 200, "log10_per_second": {"r²SCAN+rVV10": 9.1, "CCSD(T) on a cluster": 7.1, "HSE06-D3(BJ)": 8.5, "rev-vdW-DF2": 9.4, "RPBE": 10.0, "ωB97M-V on a cluster": 7.3}, "spread_in_decades": 2.3}, {"celsius": 300, "log10_per_second": {"r²SCAN+rVV10": 9.7, "CCSD(T) on a cluster": 8.1, "HSE06-D3(BJ)": 9.2, "rev-vdW-DF2": 10.0, "RPBE": 10.4, "ωB97M-V on a cluster": 8.2}, "spread_in_decades": 1.9}, {"celsius": 400, "log10_per_second": {"r²SCAN+rVV10": 10.2, "CCSD(T) on a cluster": 8.8, "HSE06-D3(BJ)": 9.7, "rev-vdW-DF2": 10.4, "RPBE": 10.8, "ωB97M-V on a cluster": 8.9}, "spread_in_decades": 1.6}]}, {"of": "Backwards from the path's end over the saddle. The molecule can desorb instead, so this doesn't rank gases by how readily they react.", "rates": [{"celsius": 100, "log10_per_second": {"r²SCAN+rVV10": 7.8, "CCSD(T) on a cluster": 5.3, "HSE06-D3(BJ)": 7.4, "rev-vdW-DF2": 7.7, "RPBE": null, "ωB97M-V on a cluster": 6.1}, "spread_in_decades": 2.5}, {"celsius": 200, "log10_per_second": {"r²SCAN+rVV10": 8.6, "CCSD(T) on a cluster": 6.6, "HSE06-D3(BJ)": 8.2, "rev-vdW-DF2": 8.5, "RPBE": null, "ωB97M-V on a cluster": 7.2}, "spread_in_decades": 2.0}, {"celsius": 300, "log10_per_second": {"r²SCAN+rVV10": 9.0, "CCSD(T) on a cluster": 7.4, "HSE06-D3(BJ)": 8.8, "rev-vdW-DF2": 9.0, "RPBE": null, "ωB97M-V on a cluster": 7.9}, "spread_in_decades": 1.6}, {"celsius": 400, "log10_per_second": {"r²SCAN+rVV10": 9.4, "CCSD(T) on a cluster": 7.9, "HSE06-D3(BJ)": 9.1, "rev-vdW-DF2": 9.3, "RPBE": null, "ωB97M-V on a cluster": 8.4}, "spread_in_decades": 1.5}]}]}, "notes": ["HSE06-D3(BJ)'s exact exchange is on VASP's coarser grid (PRECFOCK = Fast). "], "states": {"about": "All of these are r²SCAN+rVV10's, unless a key names another method. An atom's number is its place in the cell, and a bonded neighbour is any atom within about 1.3 times the sum of the covalent radii, which at a saddle can be a mere contact. Energies count from the surface before the step, with any arriving gas far away. An imaginary wavenumber is from DFT's curvature along a direction that the optimiser's model gave, so its size is roughly a lower limit. Stiff vibrations are the harmonic ones above 1300 cm⁻¹, of the atoms around the reacting bonds alone. A slab's gap and edges are those of the whole thin slab at its k-points, surface states and underside included, so they aren't the material's own. Where a molecule has no bound empty level, its LUMO is a state of its box. The dipole is the whole cell's, and is positive where its positive end is on top. Bader's charges are from VASP's smooth valence density, in basins that critic2 found, and in tests lay up to 0.23 e from those of our DFT code (about 6% of Si's, and 10% of H's). ", "in_order": [{"state": "the surface before the step", "is": "a minimum", "lengths_Å": {"H108–Br114": 4.07, "O104–H108": 0.97, "B112–Br114": 1.93}, "stiff_vibrations_per_cm": [1377, 3756], "bonded_neighbours_Å": {"O104": "H108 0.97, Si81 1.62", "H108": "O104 0.97", "B112": "O98 1.33, Br113 1.92, Br114 1.93", "Br114": "B112 1.93"}, "bader_charges_e": {"O104": -1.49, "H108": 0.69, "B112": 1.98, "Br114": -0.58}, "gap_eV": {"r²SCAN+rVV10": 5.86, "HSE06-D3(BJ)": 6.63}, "band_edges_from_the_vacuum_eV": {"r²SCAN+rVV10": {"highest_filled": -7.58, "lowest_empty": -1.72}, "HSE06-D3(BJ)": {"highest_filled": -8.15, "lowest_empty": -1.53}}, "dipole_e_Å": -0.2}, {"state": "the arriving gas", "is": "a molecule of H₂O", "lengths_Å": {"O115–H116": 0.96}, "stiff_vibrations_per_cm": [1629, 3778, 3882], "bonded_neighbours_Å": {"O115": "H116 0.96, H117 0.96", "H116": "O115 0.96"}, "bader_charges_e": {"O115": -1.25, "H116": 0.62}, "homo_lumo_gap_eV": {"r²SCAN+rVV10": 7.19, "HSE06-D3(BJ)": 7.95}}, {"state": "the adsorbed complex", "is": "a minimum off the path, the lowest that was found with the gas whole, which may lie at another site", "energy_eV": -1.17, "lengths_Å": {"O115–H116": 1.0, "O115–B112": 1.55, "H116–O104": 1.67}, "stiff_vibrations_per_cm": [1675, 3032, 3133, 3724], "bonded_neighbours_Å": {"O104": "H108 0.97, Si81 1.64", "B112": "O98 1.38, O115 1.55, Br113 2.00, Br114 2.08", "O115": "H117 1.00, H116 1.00, B112 1.55", "H116": "O115 1.00"}, "bader_charges_e": {"O104": -1.49, "B112": 2.06, "O115": -1.41, "H116": 0.7, "sum over the atoms from the gas": -0.02}, "gap_eV": {"r²SCAN+rVV10": 5.22, "HSE06-D3(BJ)": 5.95}, "dipole_e_Å": -0.39}, {"state": "the path's start", "is": "a minimum", "energy_eV": -0.96, "lengths_Å": {"B112–O115": 1.55, "H116–O104": 1.54, "H108–Br114": 2.49, "O115–H116": 1.02, "O104–H108": 0.98, "B112–Br114": 2.1}}, {"state": "the saddle", "is": "a saddle", "energy_eV": -0.74, "lengths_Å": {"B112–O115": 1.42, "H116–O104": 1.08, "H108–Br114": 1.96, "O115–H116": 1.38, "O104–H108": 1.06, "B112–Br114": 2.54}, "angles_deg": {"H116–O115–B112": 115, "Br114–B112–O115": 99, "O115–H116–O104": 162, "H108–O104–H116": 96, "O104–H108–Br114": 155, "B112–Br114–H108": 79}, "stiff_vibrations_per_cm": [1336, 1556, 1867, 2392, 3777], "bonded_neighbours_Å": {"O104": "H108 1.06, H116 1.08, Si81 1.69", "H108": "O104 1.06", "B112": "O98 1.36, O115 1.42, Br113 1.96", "Br114": "none", "O115": "H117 0.96, B112 1.42", "H116": "O104 1.08"}, "bader_charges_e": {"O104": -1.45, "H108": 0.62, "B112": 2.13, "Br114": -0.6, "O115": -1.45, "H116": 0.7}, "gap_eV": {"r²SCAN+rVV10": 5.23, "HSE06-D3(BJ)": 5.93}, "dipole_e_Å": -0.47}, {"state": "the path's end", "is": "a minimum", "energy_eV": -1.01, "lengths_Å": {"B112–O115": 1.36, "H116–O104": 0.98, "H108–Br114": 1.48, "O115–H116": 1.88, "O104–H108": 1.66, "B112–Br114": 3.68}, "stiff_vibrations_per_cm": [1426, 1965, 3533, 3806], "bonded_neighbours_Å": {"O104": "H116 0.98, Si81 1.64", "H108": "Br114 1.48", "B112": "O98 1.34, O115 1.36, Br113 1.93", "Br114": "H108 1.48", "O115": "H117 0.96, B112 1.36", "H116": "O104 0.98"}, "bader_charges_e": {"O104": -1.48, "H108": 0.29, "B112": 2.19, "Br114": -0.32, "O115": -1.44, "H116": 0.72}, "gap_eV": {"r²SCAN+rVV10": 6.04, "HSE06-D3(BJ)": 6.78}, "dipole_e_Å": -0.08}, {"state": "the surface after the step", "is": "a minimum", "lengths_Å": {"B112–O115": 1.35, "H116–O104": 0.97, "O115–H116": 2.87}, "stiff_vibrations_per_cm": [1466, 3734, 3829], "bonded_neighbours_Å": {"O104": "H116 0.97, Si81 1.62", "B112": "O98 1.34, O115 1.35, Br113 1.96", "O115": "H117 0.96, B112 1.35", "H116": "O104 0.97"}, "bader_charges_e": {"O104": -1.49, "B112": 2.21, "O115": -1.43, "H116": 0.69}, "gap_eV": {"r²SCAN+rVV10": 6.36, "HSE06-D3(BJ)": 7.12}, "band_edges_from_the_vacuum_eV": {"r²SCAN+rVV10": {"highest_filled": -7.81, "lowest_empty": -1.44}, "HSE06-D3(BJ)": {"highest_filled": -8.41, "lowest_empty": -1.29}}, "dipole_e_Å": 0.02}, {"state": "the leaving gas", "is": "a molecule of HBr", "lengths_Å": {"H108–Br114": 1.42}, "stiff_vibrations_per_cm": [2646], "bonded_neighbours_Å": {"H108": "Br114 1.42", "Br114": "H108 1.42"}, "bader_charges_e": {"H108": 0.12, "Br114": -0.12}, "homo_lumo_gap_eV": {"r²SCAN+rVV10": 6.78, "HSE06-D3(BJ)": 7.31}}]}, "structures": {"about": "Positions in Å of the reacting groups and the atoms that hold them, with the vacuum along +z. The slab is periodic in its plane, so two bonded atoms may be printed a cell apart. The minima and saddles are r²SCAN+rVV10's.", "the path's start": "Si81 5.08 12.34 12.74; O98 1.41 11.28 13.79; O104 4.91 11.65 14.23; H108 4.59 12.25 14.93; B112 1.83 10.83 15.02; Br113 0.57 9.68 16.06; Br114 2.44 12.49 16.15; O115 3.10 9.97 14.82; H116 3.93 10.50 14.54; H117 3.30 9.31 15.50", "the saddle": "Si81 5.09 12.38 12.71; O98 1.38 11.17 13.85; O104 4.87 11.73 14.25; H108 4.33 12.36 14.91; B112 1.96 10.67 14.98; Br113 0.84 9.91 16.39; Br114 2.78 12.85 16.00; O115 3.22 10.04 14.79; H116 4.24 10.86 14.38; H117 3.46 9.41 15.48", "the path's end": "Si81 5.09 12.32 12.77; O98 1.28 11.17 13.85; O104 4.95 11.71 14.28; H108 4.24 12.80 15.30; B112 1.62 10.70 15.06; Br113 0.34 10.77 16.51; Br114 3.45 13.68 16.20; O115 2.85 10.18 15.26; H116 4.34 10.97 14.44; H117 3.00 9.85 16.16"}, "run_times": ["search for the lowest product with the learned potential PET-MAD and D3(BJ), 2 runs (116 to 117 atoms): 438 to 599 s each on 16 vCPUs (AMD EPYC).", "first guesses at the step's saddles with the learned potential PET-MAD and D3(BJ), 2 runs (116 to 117 atoms): 313 to 392 s each on 16 vCPUs (AMD EPYC, Intel Xeon).", "relaxations with a learned potential, and not DFT, 3 runs (114 to 117 atoms): 45 to 50 s each on one shared H100.", "checks of the proposed structures with the learned potential PET-MAD and D3(BJ), 3 runs (116 to 117 atoms): 24 to 442 s each on 8 vCPUs (AMD EPYC, Intel Xeon).", "search for the step's paths with the learned potential PET-MAD and D3(BJ) (117 atoms): 4,911 s on 16 vCPUs (AMD EPYC).", "searches for saddles and their ends with a learned potential, and not DFT, 3 runs (117 atoms): 10 to 212 s each on one shared H100.", "single points of a molecule or a capped cluster in HSE06-D3(BJ), ωB97M-V, r²SCAN+rVV10, in a triple-zeta basis, in PySCF, 7 runs (2 to 14 atoms): 10 to 100 s each on 8 vCPUs (AMD EPYC).", "CCSD(T) of a molecule or a capped cluster in a triple-zeta basis, with MP2 in a quadruple-zeta one, in PySCF, 5 runs (11 to 14 atoms): 115 to 512 s each on 16 vCPUs (AMD EPYC, Intel Xeon).", "CCSD(T) of a molecule or a capped cluster in a triple-zeta basis, with MP2 in a quadruple-zeta one, in PySCF, 2 runs (2 to 3 atoms): 9 to 10 s each on 8 vCPUs (AMD EPYC)."]}